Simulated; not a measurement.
{"formula": "SrHg3", "space_group": "P6_3/mmc", "property": "electric field gradients and quadrupole couplings", "method": {"name": "r²SCAN", "program": "dft", "known_error": "These runs use's own PAW data, which differ from the ground state's."}, "notes": ["The gradients are for atoms at rest. Vzz is the tensor's principal value of largest size. A coupling is the size of eQVzz/h, for the isotope's tabulated quadrupole moment Q (Stone, IAEA, INDC(NDS)-0833, 2021).", "Spin–orbit coupling is left out, which can move the gradients at and beside Hg. In our tests it moved some heavy elements' by next to nothing, and Bi's in Bi₂Se₃ by over half.", "We haven't compared a gradient at Hg with measurement, so the known error doesn't cover it."], "caution": "Some of these results are doubtful; see the notes after them.", "values": {"sites": {"Sr": {"Vzz_1e21_V_per_m2": null}, "Hg": {"Vzz_1e21_V_per_m2": 9.08, "asymmetry": 0.53, "Vzz_axis": "at right angles to c", "isotope": "201Hg", "quadrupole_coupling_size_MHz": 85.0, "highest_NQR_line_MHz": 44.5}}}, "structure": {"cell": {"a": 7.013, "c": 5.124}, "sites": [["Sr", "2c", "1/3", "2/3", 0.25], ["Hg", "6h", 0.8453, 0.6906, 0.25]], "relaxed_in": "r²SCAN", "starting_structure": "a calculated one from the Materials Project"}, "ground_state": {"method": "r²SCAN", "program": "dft", "energy_above_hull_meV_per_atom": 0, "magnetic_order": "none"}, "notes_on_the_results": {"notes": ["In 10²¹ V/m², Vzz comes out as −0.17 (asymmetry 0.00) at Sr. That isn't given as a value, since it changes much with the k-points.", "At Hg, a coarser mesh of k-points changes the gradient by 6%."]}, "run_times": {"this_property": ["r²SCAN single point with electric field gradients (8 atoms, 2,304 k-points): 82 s on 4 vCPUs (Intel Xeon).", "r²SCAN single point with electric field gradients on a coarser k-mesh as a check (8 atoms, 1,053 k-points): 57 s on 4 vCPUs (Intel Xeon).", "Together these used 9.3 vCPU-minutes."]}}